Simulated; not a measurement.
{"step": "cyclo[CH2CH2CH2CH2CH2CH2]* → cyclo[CH2CH2CH2CH2CH2CH]* + H*", "face": "γ-TiAl(110)", "about": "Part of a network of reactions for the thermal atomic layer deposition of TiAl on itself. The slab was cut from the crystal at rev-vdW-DF2's lattice (a = 2.808, c = 4.064 Å), and is 8.4 Å thick, with its lowest 57% of atoms held and Al outermost. Its indices are those of the usual four-atom cell, whose a is √2 times that one. In rev-vdW-DF2 it had the lowest surface energy, by only 1 to 3%, of 8 endings of 5 low-index faces that aren't polar, each in its smallest cell, at chemical potentials midway between those of the film's equilibria with its two neighbouring solids. In rev-vdW-DF2's tests of this slab with Cl, CO and an adatom, a finer k-mesh than the energies' moved an energy of adsorption by up to 0.02 eV (1.3%), a wider cell (where the site was the same) by 0.02 eV (1.4%), and more held layers by 0.09 eV (6.0%), where the percentages are of those energies' mean size. The film is taken to be this form of the crystal, though it may grow in another, or be amorphous. The clean slab has no moment in rev-vdW-DF2, but r²SCAN+rVV10 has a magnetic state that is 5 meV an atom lower, which isn't used.", "method": "Plane-wave PAW DFT in our DFT code. rev-vdW-DF2 made the structures and vibrations, from starts that learned potentials proposed, and r²SCAN+rVV10, optB88-vdW and RPBE are single points on those structures. optB88-vdW is close kin to rev-vdW-DF2, so their agreement shows little, and RPBE has no dispersion, so it binds large fragments too weakly. A star marks what is adsorbed. Each fragment is alone in its cell on a clean face, where a film that grows is crowded and rough. Energies are electronic, with no zero-point energy unless they say so. The slab is Al48Ti36, with its lowest 48 atoms held, in a cell of 1.37 nm² by 27.5 Å, with a dipole correction. Its k-mesh is 2×2 shifted for structures and 3×3 for energies, which are extrapolated from a Gaussian smearing of 0.2 eV. Each energy had a search for lower electronic states. rev-vdW-DF2's also tested for a magnet, and the other methods have spin only where it found one. Wavenumbers are with the slab held still, so by the reduced mass the stretch of a bond to one of its atoms is too low, by up to about half where that atom is much the lighter. Reactants and products are each at their lowest found, and apart, from runs that aren't among those timed here. Free molecules and solids were relaxed in rev-vdW-DF2 too, in cells and meshes of their own, and each method has one cutoff for them and the slab. Atoms count as bonded within 1.22 times the sum of their covalent radii plus 0.1 Å, and hollows of different stacking aren't told apart.", "search": "The learned potential PET-MAD began 18 scans and 40 guesses with the bonds half made, and refined the lowest, which it also tried at 24 other places. Another learned potential climbed from 32 copies of the lowest tops. DFT tried 4 of the lowest paths, and a lower one may exist. Moves between sites and conformers are taken to be faster than the step. One calculator jumped between all these structures, which is the likely cause of any warning on its trajectory's energy.", "known_errors": ["Against 15 barriers of small molecules on Ru, Rh, Ir and NiAl, derived from measurements (three are those of functionals that match molecular beams, one of them RPBE), the mean absolute error was 0.41 eV (46% of the mean size) in rev-vdW-DF2, 0.50 (55%) in r²SCAN+rVV10, 0.35 (39%) in optB88-vdW and 0.16 (18%) in RPBE. On average rev-vdW-DF2 put the 7 from the gas 0.56 eV (77%) too low, the 5 splittings on the surface 0.29 eV (31%) too low and the 3 recombinations 0.28 eV (22%) too high. In rev-vdW-DF2, 29 differences between them of over 0.2 eV (0.87 on average) were 58% off, and 86% had the right sign. So rev-vdW-DF2 missed our pass mark (0.2 eV and 25%, with differences under 50% off and 85% right in sign). RPBE met it. Trends between faces are barely tested. No measured case had a halogen, a precursor or a large ligand, or was on Mo or a silicide.", "A random 162 steps were searched again on PET-MAD alone, about three times as hard and from another seed. In rev-vdW-DF2 its top was over 0.1 eV lower (about 14% of a typical barrier) in 24, and that much higher in 11. Only 10 of the lower ones were converged saddles that lead to the products, and those were at most 0.5 eV lower.", "As a test of the program alone, VASP made r²SCAN+rVV10 single points on the same structures for 1099 steps of smaller fragments without spin. Its barriers differed from our DFT code's by a mean 0.004 eV (0.6% of their mean size), and by at most 0.03."], "outcome": "The top is a saddle that was converged on DFT's forces, with a negative curvature along its mode. DFT relaxations from its two sides gave the structures before and after it. Those could stop at 0.05 eV/Å, so either may be a shelf and no true minimum.", "top_above_the_reactants_eV": {"rev-vdW-DF2": 1.48, "r²SCAN+rVV10": 1.51, "optB88-vdW": 1.56, "RPBE": 1.74, "range": "0.26 eV, 17% of their mean size (0.08 eV without RPBE)"}, "top_above_the_free_molecule_eV": {"rev-vdW-DF2": 1.09, "r²SCAN+rVV10": 1.15, "optB88-vdW": 1.07, "RPBE": 1.92, "range": "0.85 eV, 65% of their mean size (0.08 eV without RPBE)", "signs": "agree"}, "reaction_energy_eV": {"rev-vdW-DF2": 0.22, "r²SCAN+rVV10": 0.23, "optB88-vdW": 0.23, "RPBE": 0.43, "range": "0.21 eV, 76% of their mean size (0.01 eV without RPBE)", "signs": "agree"}, "rates": {"about": "By transition-state theory, at kT/h over the highest in free energy of the top and the two sides, with no tunnelling, diffusion or count of equivalent paths. Where two fragments meet, a constant is per site, and is to be multiplied by both coverages. The adsorbate's atoms vibrate harmonically on a rigid slab, with imaginary modes and those under 50 cm⁻¹ raised to that, which understates the entropy of what is loosely bound.", "°C": [200, 300, 400], "forward": {"rev-vdW-DF2_zero_point_change_to_the_top_eV": -0.2, "rev-vdW-DF2_prefactor_over_the_top_at_300_°C_per_s": "7.5e+11", "log10_rate_constant_per_s": {"rev-vdW-DF2": [-1.8, 0.6, 2.3], "r²SCAN+rVV10": [-2.2, 0.3, 2.1], "optB88-vdW": [-2.7, -0.1, 1.7], "RPBE": [-4.7, -1.7, 0.3], "range": [2.9, 2.3, 2.0], "range_without_RPBE": [0.9, 0.7, 0.6]}}, "backward": {"rev-vdW-DF2_zero_point_change_to_the_top_eV": -0.05, "rev-vdW-DF2_prefactor_over_the_top_at_300_°C_per_s": "1.1e+13", "log10_rate_constant_per_s": {"rev-vdW-DF2": [0.2, 2.5, 4.1], "r²SCAN+rVV10": [-0.2, 2.2, 3.9], "optB88-vdW": [-0.6, 1.9, 3.6], "RPBE": [-0.5, 1.9, 3.6], "range": [0.8, 0.6, 0.5], "range_without_RPBE": [0.8, 0.6, 0.5]}}, "from_the_gas": {"about": "Of an ideal gas that is trapped at every collision, and then either leaves or takes this step, on 15 sites a nm².", "collisions_per_site_and_s_at_10_Pa": [8800.0, 8000.0, 7400.0], "log10_chance_per_collision": {"rev-vdW-DF2": [-13.2, -11.3, -10.0], "r²SCAN+rVV10": [-13.8, -11.8, -10.4], "optB88-vdW": [-13.1, -11.2, -9.8], "RPBE": [-22.0, -18.6, -16.1], "range": [8.9, 7.4, 6.3], "range_without_RPBE": [0.7, 0.6, 0.6]}}}, "in_rev-vdW-DF2": {"apart": {"cyclo[CH2CH2CH2CH2CH2CH2]*": "no bond to the slab", "cyclo[CH2CH2CH2CH2CH2CH]*": "C to 1 Al", "H*": "H to 1 Al and 2 Ti"}, "along_the_path": {"before": {"eV_against_the_top_on_the_structures_mesh": -1.46, "parting_C7–H8_Å": 1.1, "bonded": "no bond to the slab"}, "top": {"eV_against_the_top_on_the_structures_mesh": 0.0, "parting_C7–H8_Å": 1.64, "bonded": "C to 1 Al; H to 1 Al"}, "after": {"eV_against_the_top_on_the_structures_mesh": -1.47, "parting_C7–H8_Å": 2.94, "bonded": "C to 1 Al; H to 1 Al and 2 Ti"}}, "at_the_top": {"bonds_to_the_slab_Å": {"C7–Al(s)": [2.26], "H8–Al(s)": [1.75]}, "own_bonds_Å": {"C1–C4": 1.54, "C4–C7": 1.52, "C7–C10": 1.52, "C10–C13": 1.54, "C1–C16": 1.53, "C13–C16": 1.53}, "bader_charge_e": -0.76, "bader_charges_e": {"C1": 0.05, "C4": 0.04, "C7": -0.35, "C10": 0.04, "C13": 0.05, "C16": 0.05}, "work_function_eV": {"clean": 4.29, "with_it": 3.94}, "largest_move_of_a_slab_atom_Å": 0.19, "wavenumbers_cm-1": "1279i 37 42 57 115 138 145 225 303 398 429 451 562 730 768 798 820 847 877 899 926 984 1012 1030 1056 1077 1129 1154 1229 1231 1247 1262 1301 1302 1315 1328 1336 1384 1395 1408 1431 1436 1445 2821 2849 2860 2891 2906 2910 2918 2923 2959 2961 2967", "structure_Å": "C1 0.00 0.00 4.31; H2 0.59 -0.86 4.67; H3 -1.02 -0.13 4.71; C4 -0.04 -0.01 2.78; H5 1.00 -0.03 2.39; H6 -0.50 -0.95 2.42; C7 -0.76 1.19 2.21; H8 -0.05 1.19 0.73; H9 -1.85 1.11 2.44; C10 -0.23 2.50 2.77; H11 -0.82 3.36 2.40; H12 0.80 2.66 2.38; C13 -0.20 2.51 4.30; H14 0.24 3.46 4.66; H15 -1.23 2.47 4.69; C16 0.59 1.31 4.84; H17 0.59 1.32 5.94; H18 1.64 1.39 4.52; Al(s) -1.71 1.16 0.15"}}, "notes": ["In RPBE the reactant lies above the free molecule at this structure, so that method's rates here mean little.", "No barrier was sought between the gas and its adsorbed state."], "notes_on_the_results": {"doubts": ["The minimum just after the top lies 0.21 eV below the products apart, so the way back from there is that much higher."]}, "run_times": ["a search for a fragment's poses with the learned potential PET-MAD (102 atoms): 1,345 s on 16 vCPUs (Intel Xeon).", "a search for a step's saddles with the learned potential PET-MAD (102 atoms): 1,693 s on 16 vCPUs (Intel Xeon).", "rev-vdW-DF2 search for a saddle and its ends in our DFT code, with the learned potential PET-MAD choosing the steps, 2 runs (102 atoms): 1,087 to 1,396 s each on 16 vCPUs (AMD EPYC, Intel Xeon).", "rev-vdW-DF2 relaxation of a slab in our DFT code (84 atoms): 24 s on 16 vCPUs (AMD EPYC).", "rev-vdW-DF2 single point on a slab in our DFT code, with a search for lower electronic states, 3 runs (84 to 102 atoms): 22 to 372 s each on 16 vCPUs (AMD EPYC).", "r²SCAN+rVV10 single point on a slab in our DFT code, with a search for lower electronic states, 2 runs (84 to 102 atoms): 122 to 139 s each on 16 vCPUs (AMD EPYC).", "optB88-vdW single point on a slab in our DFT code, with a search for lower electronic states, 2 runs (84 to 102 atoms): 37 to 90 s each on 16 vCPUs (AMD EPYC, Intel Xeon).", "RPBE single point on a slab in our DFT code, with a search for lower electronic states, 2 runs (84 to 102 atoms): 27 to 61 s each on 16 vCPUs (AMD EPYC).", "searches for saddles and their ends with a learned potential, and not DFT (102 atoms): 16 s on one shared H100.", "rev-vdW-DF2 force constants of an adsorbate by finite differences in our DFT code, 3 runs (102 atoms): 557 to 1,762 s each on 16 vCPUs (AMD EPYC, Intel Xeon)."]}